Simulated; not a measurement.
{"formula": "FeNpO4", "space_group": "P2_1/c", "property": "relaxed structure and formation energy", "method": {"name": "r²SCAN+U (U = 2.5 eV on Fe)", "program": "dft", "known_error": "On oxides and halides with a U in our tests, it missed measured formation enthalpies by 0.03 eV per atom and volumes by 1% on average."}, "notes": ["A learned potential took the relaxation's first steps, and DFT finished it. No distortion of lower symmetry was looked for, except any that an order of spins or orbitals brings, so the crystal may be unstable against one.", "The values with spin–orbit coupling rest on a further run, with no atom moved and the spins started along c. All the others leave it out. With Pa to Cm we haven't tested the coupling's effect on the formation energy against measurement, and it can differ much between functionals and between programs.", "The hull is built from a list of measured and predicted phases of these elements, in the same method. Most of those were relaxed by a learned potential and then loosely by DFT, which in a few left the potential's cell as it was.", "The energies of the metals with a U, and of O₂, F₂ and Cl₂, each have a shift that is fitted to measured formation enthalpies.", "A label such as O1 counts that element's sites, in the structure's order.", "The formation energy is relative to Fe's fitted energy, α-Np and O₂'s fitted energy.", "Our list of phases has no other structure of this formula, so none was compared.", "A partly filled 5f shell has several states in r²SCAN, and a calculation can end in one that is up to 0.1 eV per atom above the lowest, with another gap and another ranking of the magnetic orders.", "The moments on neptunium are the spins alone, without the orbital moment, which opposes the spin and is usually as large or larger. The real moments on neptunium, and their order, may be quite different, or they may vanish.", "Neptunium has no stable isotope, so this crystal is radioactive.", "With spin–orbit coupling a gap in r²SCAN+U is usually too narrow, so it needn't be nearer the real one than the gap without.", "r²SCAN+U can choose the wrong magnetic order, or give one to a crystal that really has none."], "caution": "Some of these results are doubtful; see the notes after them.", "structure": {"cell": {"a": 5.689, "b": 4.946, "c": 6.064, "beta": 114.72}, "sites": [["Fe", "2a", 0, 0, 0], ["Np", "2d", 0.5, 0, 0.5], ["O", "4e", 0.1729, 0.1956, 0.3706], ["O", "4e", 0.3429, 0.7045, 0.6574]], "relaxed_in": "r²SCAN+U (U = 2.5 eV on Fe)", "before_relaxation": {"source": "a calculated one from the Alexandria database", "space_group": "P2_1/c", "cell": {"a": 5.768, "b": 5.022, "c": 6.093, "beta": 114.69}, "sites": [["Fe", "2a", 0, 0, 0], ["Np", "2d", 0.5, 0, 0.5], ["O", "4e", 0.1744, 0.191, 0.3727], ["O", "4e", 0.3464, 0.7038, 0.662]]}}, "values": {"formation_energy_eV_per_atom": -2.613, "energy_above_hull_meV_per_atom": 92, "band_gap_eV": 0.71, "gap_is_direct": true, "least_direct_gap_eV": 0.71, "density_g_per_cm3": 7.65, "volume_Å3_per_atom": 12.91, "magnetic_order": "antiferromagnetic", "kind_of_order_is_decided_in_this_method": true, "net_moment_μB_per_formula_unit": 0.0, "formation_energy_with_spin_orbit_eV_per_atom": -2.656, "band_gap_with_spin_orbit_eV": 0.5, "dimensions_of_bonding": 3, "is_polar": false, "nearest_neighbours_Å": {"Np–O": 1.95, "Fe–O": 2.04}, "neighbours": {"Fe": "6 O (2 at 2.04, 2 at 2.12 and 2 at 2.26 Å) [FeO₆ octahedron, uneven bonds, angles 79 to 101°]", "Np": "6 O (2 at 1.95 and 4 at 2.14 Å) [NpO₆ octahedron, angles 84 to 96°]", "O1": "1 Np at 1.95 Å and 2 Fe at 2.12 and 2.26 Å", "O2": "1 Fe at 2.04 Å and 2 Np at 2.14 Å"}, "shortest_distances_of_other_pairs_Å": {"Fe–Np": 3.17, "Fe–Fe": 3.91, "Np–Np": 3.91}, "lowest_mixture_of_other_formulas": [{"formula": "Np2O5", "space_group": "C2/c", "share_of_atoms": 0.583, "formation_energy_eV_per_atom": -3.421, "structure_is_from": "the Materials Project"}, {"formula": "Fe2O3", "space_group": "R-3c", "share_of_atoms": 0.417, "formation_energy_eV_per_atom": -1.703, "structure_is_from": "the Materials Project"}], "energy_above_that_mixture_meV_per_atom": 92}, "notes_on_the_results": {"notes": ["Through its 6 O, Fe shares edges with 2 Np, and corners with 4 Fe (Fe–O–Fe 127°) and 4 Np. Through its 6 O, Np shares edges with 2 Fe, and corners with 4 Fe and 4 Np (Np–O–Np 132°).", "Occupations of the d shells' natural orbitals, out of 1 for each spin, with U = 2.5 eV on Fe: Fe, majority 1.00 × 2, 0.99 × 2, 0.97 and minority 0.91, 0.13, 0.09, 0.04, 0.03.", "The electrons with a U may settle in several states, and this is the lowest that a search found in this cell.", "The band gap is direct, at the zone-boundary point k = (0.5, 0.5, −0.5). r²SCAN puts the filled 5f levels of neptunium too high and the empty ones too low, so the real gap may be much wider than r²SCAN's, as it was by 1.5 to 2 eV in our tests of three dioxides. Here k is in the reciprocal axes of the conventional cell.", "Spin–orbit coupling changes the gap by at most a third, and on average narrows the direct gaps by under a third of the least one, so the bands are taken not to be inverted by it."]}, "run_times": {"relaxation_and_ground_state": ["The learned potential PET-OMat, first guess at the structure, which DFT may not use (12 atoms): 10 s on 4 vCPUs (AMD EPYC).", "r²SCAN+U single point, 14 runs (12 atoms): from 21 s (36 k-points, spin-polarised, light settings) to 4.9 min (64 k-points, spin-polarised) on 4 vCPUs (Intel Xeon), summing to 21 min.", "r²SCAN+U single point, 19 runs (spin-polarised): from 21 s (24 atoms, 75 k-points, light settings) to 57 s (12 atoms, 240 k-points) on 16 vCPUs, summing to 11 min.", "r²SCAN+U search for the lowest filling of the orbitals, 3 runs (12 atoms, spin-polarised, light settings): from 38 s (3×3×3 k-mesh) to 2.9 min (20 k-points) on 4 vCPUs (Intel Xeon), summing to 5.3 min.", "r²SCAN+U relaxation, 3 runs (12 atoms, 120 k-points, spin-polarised): from 1.9 min (7 steps) to 4.1 min (12 steps) on 16 vCPUs, summing to 7.9 min.", "r²SCAN+U single point with band energies, 4 runs (12 atoms, spin-polarised): from 17 s (72 k-points, bands at 15 k-points) to 99 s (240 k-points, bands at 427 k-points) on 16 vCPUs (Intel Xeon), summing to 4.2 min.", "r²SCAN+U+SOC single point with band energies, 2 runs (12 atoms, 72 k-points): 89 s (bands at 15 k-points) and 5.4 min (with a search for the band edges over many further k-points) on 16 vCPUs (Intel Xeon).", "Together these used 9.9 vCPU-hours."]}}